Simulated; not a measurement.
{"formula": "FeNi5Rh4", "space_group": "C2/m", "property": "electric field gradients and quadrupole couplings", "method": {"name": "r²SCAN", "program": "our DFT code", "known_error": "In our tests on 74 crystals, none a known magnet or with a U, 83 quadrupole couplings lay typically 10% from the measured ones, but small ones can be far off, and in four salts with nearly degenerate d orbitals Fe's Mössbauer splittings were mostly 1.6 to 3 times too large."}, "notes": ["The gradients are for atoms at rest. Vzz is the tensor's principal value of largest size. A coupling is the size of eQVzz/h, for the isotope's tabulated quadrupole moment Q (Stone, IAEA, INDC(NDS)-0833, 2021). A site's number counts its element's sites in the structure's order.", "The gradients are those of the magnetic state, whose order, uneven filling of the orbitals or slight distortion can give a site a gradient or an asymmetry that the structure's symmetry forbids. Where it makes a site's atoms differ, the largest is given. An NQR line leaves out the hyperfine field of that order, which would split it.", "The remaining notes are on the crystal's structure and ground state.", "r²SCAN puts the magnetic metals Cr, Fe and Co too low in energy beside many of their compounds, so one that has been made can seem unstable, most of all where that element is among its competing phases.", "r²SCAN can give a metal moments that are too large, or that the real one lacks, and can choose the wrong order."], "caution": "Some of these results are doubtful; see the notes after them.", "values": {"sites": {"Fe": {"Vzz_1e21_V_per_m2": 2.95, "asymmetry": 0.72}, "Ni1": {"Vzz_1e21_V_per_m2": -2.1, "asymmetry": 0.54, "Vzz_axis": "at 80° to its shortest bond (to Ni)", "isotope": "61Ni", "quadrupole_coupling_size_MHz": 8.21, "highest_NQR_line_MHz": 4.3}, "Ni2": {"Vzz_1e21_V_per_m2": -2.79, "asymmetry": 0.2, "Vzz_axis": "at 45° to its shortest bond (to Rh)", "isotope": "61Ni", "quadrupole_coupling_size_MHz": 10.9, "highest_NQR_line_MHz": 5.49}, "Ni3": {"Vzz_1e21_V_per_m2": -0.54, "asymmetry": 1.0, "isotope": "61Ni", "quadrupole_coupling_size_MHz": 2.12, "highest_NQR_line_MHz": 1.22}, "Rh1": {"Vzz_1e21_V_per_m2": -1.4, "asymmetry": 0.28}, "Rh2": {"Vzz_1e21_V_per_m2": -0.57, "asymmetry": 0.53}}}, "structure": {"cell": {"a": 13.241, "b": 3.658, "c": 5.171, "beta": 102.55}, "sites": [["Fe", "2a", 0, 0, 0], ["Ni", "2c", 0, 0, 0.5], ["Ni", "4i", 0.2002, 0, 0.5984], ["Ni", "4i", 0.4004, 0, 0.2075], ["Rh", "4i", 0.1997, 0, 0.0994], ["Rh", "4i", 0.4032, 0, 0.6949]], "relaxed_in": "r²SCAN", "starting_structure": "a calculated one from the Alexandria database"}, "ground_state": {"method": "r²SCAN", "program": "our DFT code", "energy_above_hull_meV_per_atom": 35, "magnetic_order": "ferromagnetic"}, "notes_on_the_results": {"notes": ["By Löwdin's projections, Ni1's d orbitals hold 8.76 electrons, and dxy + dx²−y² − (dxz + dyz)/2 − dz² is −0.05, with z along the axis of Vzz; Ni2's d orbitals hold 8.72 electrons, and dxy + dx²−y² − (dxz + dyz)/2 − dz² is −0.05, with z along the axis of Vzz; Ni3's d orbitals hold 8.74 electrons, and dxy + dx²−y² − (dxz + dyz)/2 − dz² is −0.01, with z along the axis of Vzz. These counts move charge from anions to cations, so they compare only between sites with like neighbours, and to about 0.03 electron. A positive imbalance makes Vzz more positive, but uneven p orbitals, which aren't counted, often outweigh it.", "The gradient at Ni1, Ni2 and Ni3 is less sure than the known error says. In our repeats of gradients over 0.3 × 10²¹ V/m² that passed our other checks, our DFT code's and VASP's sizes differed by over a quarter at 17 of 48 sites of Ni and 12 of 44 of Ir, against 4% of all others.", "At Fe, Rh1 and Rh2, a coarser mesh of k-points may change the gradient by up to a quarter, or by 0.04 × 10²¹ V/m² where it is small.", "Where the asymmetry is near 1, Vzz's sign and axis say little.", "The remaining notes are on the crystal's structure and ground state.", "The ground state leaves out spin–orbit coupling, which is strong on Rh, and can change or remove the moments, and with them the order and any gap."]}, "run_times": {"this_property": ["Our DFT code, r²SCAN single point with electric field gradients, 2 runs (10 atoms, spin-polarised): 2.6 min (1,600 k-points) and 4.5 min (3,600 k-points) on 16 vCPUs (AMD EPYC).", "Our DFT code, r²SCAN single point (10 atoms, 768 k-points, spin-polarised): 96 s on 16 vCPUs (AMD EPYC).", "Together these used 2.3 vCPU-hours."]}}